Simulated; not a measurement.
{"formula": "Ba2BiScS5", "space_group": "Cmc2_1", "property": "electric field gradients and quadrupole couplings", "method": {"name": "r²SCAN+rVV10", "program": "dft", "known_error": "In our tests on 74 crystals, 83 quadrupole couplings of various elements lay typically 10% from the measured ones, and within 25% four times in five, though small ones can be far off."}, "notes": ["The gradients are for atoms at rest. Vzz is the tensor's principal value of largest size. A coupling is the size of eQVzz/h, for the isotope's tabulated quadrupole moment Q (Stone, IAEA, INDC(NDS)-0833, 2021, and for Bi arXiv:2503.19488). A site's number counts its element's sites in the structure's order. The gradients are calculated with harder PAW data than usual, which can change the gradients at elements other than Bi by about a tenth.", "Spin–orbit coupling is left out, which can move the gradients at and beside Bi. In our tests it moved some heavy elements' by next to nothing, and Bi's in Bi₂Se₃ by over half.", "The remaining notes are on the crystal's structure and ground state.", "Without spin–orbit coupling, the gap in r²SCAN+rVV10 of a compound of Pb, Bi or Po can be far wider than the real one, as it is in PbTe and Bi₂Te₃.", "With spin–orbit coupling a gap in r²SCAN+rVV10 is usually too narrow, so it needn't be nearer the real one than the gap without."], "caution": "Some of these results are doubtful; see the notes after them.", "structure": {"cell": {"a": 4.137, "b": 17.359, "c": 13.303}, "sites": [["Ba", "4a", 0, 0.1065, 0], ["Ba", "4a", 0, 0.1449, 0.3774], ["Bi", "4a", 0, 0.4658, 0.2258], ["Sc", "4a", 0, 0.2154, 0.6571], ["S", "4a", 0, 0.07, 0.6078], ["S", "4a", 0, 0.2786, 0.0336], ["S", "4a", 0, 0.318, 0.2901], ["S", "4a", 0, 0.36, 0.6848], ["S", "4a", 0, 0.4893, 0.9167]], "relaxed_in": "r²SCAN+rVV10", "starting_structure": "a calculated one from the Alexandria database"}, "values": {"sites": {"Ba1": {"Vzz_1e21_V_per_m2": -14.6, "asymmetry": 0.29, "isotope": "137Ba", "quadrupole_coupling_size_MHz": 83.2, "highest_NQR_line_MHz": 42.2}, "Ba2": {"Vzz_1e21_V_per_m2": 2.24, "asymmetry": 0.93, "isotope": "137Ba", "quadrupole_coupling_size_MHz": 12.8, "highest_NQR_line_MHz": 7.27}, "Bi": {"Vzz_1e21_V_per_m2": -23.3, "asymmetry": 0.87, "Vzz_axis": "towards a neighbouring S", "isotope": "209Bi", "quadrupole_coupling_size_MHz": 238, "highest_NQR_line_MHz": 37.1}, "Sc": {"Vzz_1e21_V_per_m2": -2.48, "asymmetry": 1.0, "isotope": "45Sc", "quadrupole_coupling_size_MHz": 13.2, "highest_NQR_line_MHz": 2.53}, "S1": {"Vzz_1e21_V_per_m2": -5.98, "asymmetry": 0.07, "isotope": "33S", "quadrupole_coupling_size_MHz": 10.0, "highest_NQR_line_MHz": 5.03}, "S2": {"Vzz_1e21_V_per_m2": -4.1, "asymmetry": 0.93, "isotope": "33S", "quadrupole_coupling_size_MHz": 6.88, "highest_NQR_line_MHz": 3.91}, "S3": {"Vzz_1e21_V_per_m2": 6.06, "asymmetry": 0.59, "isotope": "33S", "quadrupole_coupling_size_MHz": 10.2, "highest_NQR_line_MHz": 5.37}, "S4": {"Vzz_1e21_V_per_m2": 3.2, "asymmetry": 0.61, "isotope": "33S", "quadrupole_coupling_size_MHz": 5.38, "highest_NQR_line_MHz": 2.85}, "S5": {"Vzz_1e21_V_per_m2": 5.59, "asymmetry": 0.5, "isotope": "33S", "quadrupole_coupling_size_MHz": 9.39, "highest_NQR_line_MHz": 4.89}}}, "ground_state": {"method": "r²SCAN+rVV10", "program": "dft", "energy_above_hull_meV_per_atom": 98, "magnetic_order": "none"}, "notes_on_the_results": {"notes": ["By Löwdin's projections, Bi's p orbital along the axis of Vzz holds 0.76 electrons, and the two across it 0.72 each on average. These counts move charge from anions to cations, so they compare only between sites with like neighbours, and to about 0.03 electron. In our tests an imbalance of under 0.2 electron followed the gradient poorly.", "Where the asymmetry is near 1, Vzz's sign and axis say little."]}, "run_times": {"this_property": ["r²SCAN+rVV10 single point with electric field gradients (18 atoms, 96 k-points, 800 eV cutoff): 51 s on 16 vCPUs (AMD EPYC).", "r²SCAN+rVV10 single point (18 atoms, 96 k-points): 24 s on 16 vCPUs (AMD EPYC).", "Together these used 20 vCPU-minutes."]}}